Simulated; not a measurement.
{"material": "amorphous Ga₁₀Te₅₅S₃₅", "family": "selector and phase-change alloys", "design": {"base": "Te", "second": "S", "second_percent": 35, "third": "Ga", "third_percent": 10, "fourth": null, "fourth_percent": 0}, "nominal_atomic_percent": {"Ga": 10.0, "S": 35.0, "Te": 55.0}, "method": "One cell of this glass. A learned potential (a NEP) made a melt of about 100 atoms at 1400 K. The DFT code then cooled it on r²SCAN+rVV10's own forces, from 1200 to 300 K at 14 K/ps under 0.3 GPa, at Γ, with large-core PAW datasets, a cutoff of 300 eV, a smearing of 0.15 eV, steps of 7 fs and a loose convergence of the electrons. It then relaxed the atoms and the volume at 0 K, with its usual datasets. One cell's values scatter about the glass's. The load was chosen to bring six trial glasses near their measured densities when a learned potential cooled them. So fast a quench leaves more disorder than a real glass has, and the composition may really crystallise or unmix. The DFT code calculated the cells in r²SCAN+rVV10 at Γ, without spin. A cell counts as relaxed if no force is over 0.15 eV/Å. A learned potential proposes how the ions follow a strain or a field, and directions in which it slides are pinned. That can leave one cell's modulus a fifth too high. The moduli are Voigt's averages, an upper bound. Neighbours are counted within 0.4 Å of the sum of their covalent radii but not across four-membered rings, and their means are over the atoms. The mean bond length averages each kind of bond's median. The formation energy is from the elements' crystals, in the same build and at the same cutoff but on their own k-meshes, with no correction. The electrons' responses are plain r²SCAN's. ε∞ and the Born charges are by perturbation theory, on a shifted 2×2×2 mesh. The spectrum is the DFT code's, of independent electrons on a 2×2×2 mesh, with the empty bands raised by HSE06's shift. Tauc's line is fitted where α is 100,000 to 400,000 per cm. The index is at 1550 nm, from that spectrum alone. The index leaves out the defects' absorption, below the Tauc gap or under 0.25 eV in r²SCAN. From that cut up to the foot of the range of Tauc's fit, or to 0.2 eV above the cut if that is higher, ε₂ is capped by a curve of Tauc's form, (1 − cut/E)², which is scaled to meet the spectrum there, so that ε₂ falls to zero with no step. That shape is a choice. The cut, and the share of ε₂ that the cap keeps, are the whole glass's. A nearly gapless cell's index can be a fifth from the others'. The gap between a cell's HSE06 levels is left out where its gap at Γ in r²SCAN+rVV10 is under 0.25 eV, as such a cell may have a lower state with spin.", "check_against_measurements": "None of these values has been checked against measurements.", "atoms_in_the_cell": {"Ga": 10, "S": 35, "Te": 55}, "density_g_per_cm3": 4.687, "youngs_modulus_gpa": null, "mean_coordination": 2.38, "mean_bond_length_angstrom": 2.535, "formation_energy_ev_per_atom": -0.07, "refractive_index": 3.621, "tauc_gap_ev": 0.769, "bulk_modulus_gpa": null, "shear_modulus_gpa": null, "hse06_gap_between_levels_at_gamma_ev": null, "failures": ["It gave no response to a field. Its gap in r²SCAN is under 0.25 eV, at Γ or on a 2×2×2 mesh, which is too narrow for a response to a field."], "structure_relaxed_by_dft": {"cubic_cell_side_angstrom": 14.629, "positions_angstrom": {"Ga": [[0.502, 5.114, 11.017], [6.185, 14.531, 9.128], [1.277, 6.978, 13.307], [3.118, 3.287, 13.183], [5.411, 2.883, 10.789], [4.036, 0.718, 6.469], [12.291, 9.122, 8.283], [6.14, 3.298, 7.313], [11.68, 7.862, 5.599], [8.577, 4.181, 9.826]], "S": [[12.811, 7.004, 7.442], [13.501, 13.208, 5.616], [0.466, 5.038, 5.269], [5.914, 0.347, 5.291], [14.303, 7.162, 11.684], [8.974, 4.393, 12.053], [5.113, 4.074, 12.653], [2.324, 1.599, 11.91], [6.354, 4.461, 9.295], [9.746, 6.708, 5.269], [11.203, 9.94, 6.459], [14.585, 2.709, 8.048], [3.773, 10.523, 9.461], [7.828, 12.541, 14.1], [12.506, 12.372, 1.647], [13.226, 12.6, 14.419], [9.32, 2.161, 9.079], [11.173, 9.07, 10.3], [6.893, 12.386, 9.416], [4.903, 11.243, 12.834], [6.603, 1.026, 11.026], [1.203, 4.641, 13.28], [12.346, 4.393, 13.611], [2.26, 0.027, 5.268], [13.971, 2.921, 1.773], [13.058, 7.807, 3.791], [3.905, 2.967, 7.0], [5.653, 5.062, 1.726], [1.988, 4.123, 4.244], [3.978, 14.393, 8.561], [2.219, 8.336, 6.553], [14.398, 10.031, 8.467], [11.471, 1.232, 12.413], [9.896, 5.683, 8.748], [11.392, 0.974, 6.65]], "Te": [[7.497, 1.059, 7.048], [13.608, 10.918, 4.91], [14.294, 0.805, 0.69], [8.477, 9.838, 3.769], [0.769, 7.824, 8.281], [13.667, 3.154, 5.886], [12.342, 0.18, 8.808], [10.57, 4.533, 2.324], [13.195, 3.853, 9.806], [4.86, 0.045, 14.47], [8.558, 6.421, 1.456], [3.419, 13.102, 12.599], [8.548, 7.296, 7.28], [8.118, 12.464, 3.049], [6.713, 4.94, 5.343], [5.151, 11.293, 2.319], [10.954, 12.344, 9.148], [13.842, 1.564, 12.455], [12.654, 9.987, 11.944], [0.833, 8.256, 0.914], [11.722, 0.009, 2.481], [2.523, 12.358, 6.021], [7.036, 8.938, 0.167], [3.611, 7.682, 12.186], [14.328, 13.747, 11.228], [5.22, 8.644, 8.865], [10.879, 7.504, 0.41], [1.383, 10.745, 14.407], [10.699, 3.265, 7.351], [11.41, 12.487, 12.521], [4.28, 6.405, 6.113], [2.707, 5.243, 9.684], [7.48, 8.981, 10.435], [3.162, 2.243, 0.985], [11.844, 9.271, 2.282], [9.462, 2.342, 3.625], [7.635, 1.458, 1.681], [1.36, 4.425, 1.9], [4.052, 9.695, 14.594], [14.613, 13.417, 7.797], [5.357, 3.337, 3.398], [3.048, 2.36, 9.555], [8.573, 11.938, 7.791], [1.527, 11.251, 3.717], [10.918, 2.712, 14.49], [3.76, 6.646, 1.752], [9.621, 10.831, 13.932], [8.745, 0.112, 14.099], [10.368, 13.187, 4.475], [6.775, 9.703, 5.953], [2.01, 9.411, 10.663], [4.826, 8.227, 4.176], [3.723, 13.589, 2.145], [11.039, 5.599, 11.825], [7.362, 7.295, 12.581]]}}, "notes_on_the_results": {"why_null": "Values of hse06_gap_between_levels_at_gamma_ev that aren't known to be sound are left out. Values of youngs_modulus_gpa, bulk_modulus_gpa and shear_modulus_gpa that aren't known to be sound are left out."}, "run_times": ["melt and quench on a learned NEP in LAMMPS, and an anneal on PET-MAD-S 1.6, of which only 4 hot melts are used here, 6 runs (100 atoms): 698 to 1,174 s each on 4 vCPUs (AMD EPYC, Intel Xeon).", "r²SCAN+rVV10 dynamics in the DFT code, for one of a quench's four stages, 16 runs (100 atoms): 244 to 419 s each on one H100.", "r²SCAN+rVV10 relaxation, 4 runs (100 atoms): 109 to 456 s each on 8 vCPUs (AMD EPYC, Intel Xeon).", "r²SCAN optical spectrum and HSE06 levels in the DFT code, 4 runs (100 atoms): 103 to 309 s each on 16 vCPUs (AMD EPYC, Intel Xeon).", "r²SCAN+rVV10 elastic constants in the DFT code, with the ions' moves proposed by the learned potential PET-MAD-S 1.6, 4 runs (100 atoms): 338 to 370 s each on 16 vCPUs (AMD EPYC, Intel Xeon).", "r²SCAN response to a field in the DFT code, 2 runs (100 atoms): 18 to 21 s each on one H100.", "r²SCAN+rVV10 force constants in the DFT code, along moves proposed by the learned potential PET-MAD-S 1.6, 2 runs (100 atoms): 175 to 246 s each on 16 vCPUs (AMD EPYC, Intel Xeon)."]}